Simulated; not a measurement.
{"molecule": "ZrCl4", "what": "How zirconium tetrachloride ionises, takes up an electron and breaks into ions, in the gas", "formula": "Cl4Zr", "about": "Each species is calculated as one molecule in vacuum, in its lowest form found. Molecules are chosen to fill series, and some have never been made.", "series": ["The ions of MCl4, in the gas", "The ions of ZrCl3X, in the gas", "The ions of ZrX4, in the gas", "The ions of ZrCp₄₋ₙClₙ, in the gas", "The ions of ZrH₄₋ₙClₙ, in the gas", "The ions of ZrMe₄₋ₙClₙ, in the gas", "The ions of ZrEt₄₋ₙClₙ, in the gas", "The ions of Zr(vinyl)₄₋ₙClₙ, in the gas", "The ions of Zr(SiH3)₄₋ₙClₙ, in the gas", "The ions of ZrF₄₋ₙClₙ, in the gas", "The ions of ZrClₙ, in the gas", "The ions of ZrCl₄₋ₙBrₙ, in the gas", "The ions of ZrCl₄₋ₙIₙ, in the gas", "The ions of ZrCl₄₋ₙ(NCO)ₙ, in the gas", "The ions of ZrCl₄₋ₙ(NH2)ₙ, in the gas", "The ions of ZrCl₄₋ₙ(NHMe)ₙ, in the gas", "The ions of ZrCl₄₋ₙ(NMe2)ₙ, in the gas", "The ions of ZrCl₄₋ₙ(NEtMe)ₙ, in the gas", "The ions of ZrCl₄₋ₙ(NEt2)ₙ, in the gas", "The ions of ZrCl₄₋ₙ(OH)ₙ, in the gas", "The ions of ZrCl₄₋ₙ(OMe)ₙ, in the gas", "The ions of ZrCl₄₋ₙ(OEt)ₙ, in the gas", "The ions of ZrCl₄₋ₙ(OiPr)ₙ, in the gas", "The ions of ZrCl₄₋ₙ(OtBu)ₙ, in the gas", "The ions of ZrCl₄₋ₙ(SMe)ₙ, in the gas", "Ions by the loss of Cl from MCl4, in the gas", "Ions by the loss of Cl from ZrCl3X, in the gas", "Ions by the loss of X from ZrCl3X, in the gas", "Ions by the loss of X from ZrX4, in the gas", "Ions by the loss of Cl from ZrCp₄₋ₙClₙ, in the gas", "Ions by the loss of Cl from ZrH₄₋ₙClₙ, in the gas", "Ions by the loss of Cl from ZrF₄₋ₙClₙ, in the gas", "Ions by the loss of Cl from ZrClₙ, in the gas", "Ions by the loss of Cl from ZrCl₄₋ₙBrₙ, in the gas", "Ions by the loss of Cl from ZrCl₄₋ₙ(NH2)ₙ, in the gas", "Ions by the loss of Cl from ZrCl₄₋ₙ(NMe2)ₙ, in the gas", "Ions by the loss of Cl from ZrCl₄₋ₙ(OH)ₙ, in the gas", "Ions by the loss of Cl from ZrCl₄₋ₙ(OMe)ₙ, in the gas"], "method": {"program": "PySCF 2.15.1, with density fitting. Our own code converges most of its orbitals, by direct minimisation, moves the atoms, and does some of its sums in a faster order.", "structures": "Relaxed in ωB97X-D3(BJ) and def2-TZVP (def2-SVP on C and H past 12 atoms), with core potentials beyond Kr, and with diffuse s and p functions for an anion. Differences of its forces gave the harmonic vibrations. Hirshfeld's charges and spins rest on spherical, spin-restricted Hartree–Fock atoms in their ground configurations, with fractional fillings.", "search": "A neutral's shapes, conformers and spins were searched with the learned potential OrbMol-v2, and then with DFT. Each ion was relaxed in its likely spins, first in def2-SVP, from the neutral's structure, from forms that the potential proposed and, with up to 8 atoms, from stretched and bent ones. It's the lowest form that any start reached, even if its bonds changed. Other isomers weren't searched for, and may lie lower.", "energies": "Differences of single points on those structures, with all electrons and scalar relativity (X2C), in x2c-TZVPPall with diffuse s, p and d functions (on H, x2c-TZVPall with a diffuse s). Each electronic state is the lowest found in ωB97X-D3(BJ), and the other methods start from it. Open shells are unrestricted, and so is a singlet where that was found to lower it. The main method is ωB97M-V, whose VV10 term is added after convergence, and B2GP-PLYP is a double hybrid. Each species has the spin that is lowest in ωB97M-V, unless all three other functionals put another lower. PBE0, and r²SCAN more so, tend to spread a hole or an extra electron too widely, which makes such ions too stable. An anion counts only if it holds its electron, in ωB97M-V and at its own structure, since the energy of one that doesn't depends on the basis.", "CCSD(T)": "On BHandHLYP's determinant of the same state, in x2c-QZVPPall with diffuse s to f functions (on H, x2c-TZVPPall with diffuse s and p). The empty orbitals are cut to the natural ones with fillings over about 10⁻⁴, and MP2 adds the rest. The valence is correlated, with the outer core of groups 1 to 12 and the filled d shell of groups 13 and 14. It isn't extrapolated to a complete basis.", "shared_terms": "Every method's value includes the same spin–orbit shift, from two-component X2C with Boettger's screening, in a split-valence basis, with 30% exact and 70% non-collinear Slater exchange, whose spin part is scaled where a transition metal's spin would otherwise change. In tests that scaling itself lowered a state by up to 0.14 eV (2% of an ionisation energy), and which states had it isn't recorded. The shift can also miss much of a degenerate level's lowering, which matters most in small radicals of heavy metals. Adiabatic values and thresholds are for 0 K, with the same unscaled zero-point energies. Vertical ones have none. An affinity is positive where the anion lies below the neutral.", "neutrals_whose_search_was_refined_in_PBE0-D3(BJ)_in_dft": ["ZrCl4", "ZrCl3"]}, "checks_against_measurements": ["On 24 measured vertical ionisation energies of transition metals' compounds (d⁰ and d¹⁰ halides and oxides, metallocenes and two carbonyls), ωB97M-V is off by a mean of 0.22 eV (2.3%), which passes the limit of 5% that was set beforehand, as do its trends. Its mean signed error is -0.7%, and its largest is 0.64 eV. Its differences between related molecules are 32% off, and 27 of the 30 that are clearly not zero have the right sign. The other methods' mean errors are PBE0-D3(BJ) 3.5% on 24, r²SCAN-D4 4.2% on 24, B2GP-PLYP-D3(BJ) 4.2% on 24, CCSD(T) 1.6% on 16.", "On 23 measured adiabatic ionisation energies of transition metals' compounds (small oxides, carbonyls, Cp compounds and three monofluorides), ωB97M-V is off by a mean of 0.22 eV (2.9%), which passes the limit of 5% that was set beforehand, as do its trends. It had no case like this one, so this counts as unchecked.", "On 36 measured adiabatic electron affinities of transition metals' compounds (mostly oxides and carbonyls, with only two halides), ωB97M-V is off by a mean of 0.20 eV (9.8%), which passes the limit of 12% that was set beforehand, as do its trends. It had no case like this one, so this counts as unchecked.", "On 14 measured vertical detachment energies (two thirds of them of metal halides' closed-shell anions), ωB97M-V is off by a mean of 0.13 eV (2.7%), but that is too few to judge. It gave no value for 1 more. Its mean signed error is -2.0%, and its largest is 0.22 eV. Its differences between related molecules are 17% off, and 5 of the 5 that are clearly not zero have the right sign. The other methods' mean errors are PBE0-D3(BJ) 11.1% on 14, r²SCAN-D4 15.0% on 14, B2GP-PLYP-D3(BJ) 5.4% on 14, CCSD(T) 1.2% on 14.", "On 16 measured thresholds of dissociative ionisation (of halomethanes, three hydrides and three carbonyls), ωB97M-V is off by a mean of 0.25 eV (2.1%), which passes the limit of 3% that was set beforehand, as do its trends. It had no case like this one, so this counts as unchecked.", "Vertical affinities and the other thresholds have no check of their own."], "check_of_the_search": "120 of these molecules, of up to 25 atoms, were drawn at random and calculated again from other starts, with twice the search. Of 63 main-group ones, 59 kept their ionisation energies and adiabatic affinity within 0.05 eV (about 0.5% of an ionisation energy), and in 1 a value changed by over 0.2 eV or only one search found the ion. Of 57 with a transition metal, 54 kept their ionisation energies and adiabatic affinity within 0.05 eV (about 0.5% of an ionisation energy), and in none a value changed by over 0.2 eV or only one search found the ion.", "check_in_a_second_code": "Psi4 1.11 repeated ωB97M-V's single points for 56 small molecules drawn at random, from its own first guess and with no search for the electronic state. Of 99 adiabatic ionisation energies and affinities, 88 agree within 0.02 eV (about 0.2% of an ionisation energy, or 1% of an affinity), and 9 differ by over 0.1 eV. In 8 of those Psi4's total energies are the higher, as they would be if it stopped in a higher state. The median difference is 0.3 meV. ", "doubts": ["Some of these results are doubtful; see the notes after them."], "ionisation": {"vertical_ionisation_energy": {"eV": {"ωB97M-V": 11.99, "PBE0-D3(BJ)": 11.48, "r²SCAN-D4": 11.17, "B2GP-PLYP-D3(BJ)": 11.8, "CCSD(T)": 12.01}, "agreement": "They agree on its sign, and span 0.84 eV (7% of ωB97M-V's).", "of_which_eV": {"spin–orbit": -0.03}}, "adiabatic_ionisation_energy": {"eV": {"ωB97M-V": 11.3, "PBE0-D3(BJ)": 11.11, "r²SCAN-D4": 11.08, "B2GP-PLYP-D3(BJ)": 11.29, "CCSD(T)": 11.4}, "agreement": "They agree on its sign, and span 0.32 eV (3% of ωB97M-V's).", "of_which_eV": {"zero-point": -0.01, "spin–orbit": 0.0}}, "the_ion's_relaxation_from_the_neutral's_structure_in_ωB97M-V_eV": -0.71, "the_orbital_that_is_emptied_in_ωB97M-V": {"percent_on": {"Cl 3p": 100}, "rms_radius_Å": 2.4, "without_that_electron_it_is_a": "doublet"}}, "attachment": {"vertical_electron_affinity": {"eV": {"ωB97M-V": 1.1, "PBE0-D3(BJ)": 1.06, "r²SCAN-D4": 0.89, "B2GP-PLYP-D3(BJ)": 0.92, "CCSD(T)": 0.96}, "agreement": "They agree on its sign, and span 0.21 eV (19% of ωB97M-V's).", "of_which_eV": {"spin–orbit": 0.0}}, "adiabatic_electron_affinity": {"eV": {"ωB97M-V": 1.69, "PBE0-D3(BJ)": 1.58, "r²SCAN-D4": 1.51, "B2GP-PLYP-D3(BJ)": 1.53, "CCSD(T)": 1.57}, "agreement": "They agree on its sign, and span 0.18 eV (11% of ωB97M-V's).", "of_which_eV": {"zero-point": 0.03, "spin–orbit": 0.0}}, "anion's_vertical_detachment_energy": {"eV": {"ωB97M-V": 2.31, "PBE0-D3(BJ)": 2.23, "r²SCAN-D4": 2.1, "B2GP-PLYP-D3(BJ)": 2.14, "CCSD(T)": 2.19}, "agreement": "They agree on its sign, and span 0.21 eV (9% of ωB97M-V's).", "of_which_eV": {"spin–orbit": 0.0}}, "the_ion's_relaxation_from_the_neutral's_structure_in_ωB97M-V_eV": -0.57, "the_extra_electron's_orbital_in_the_relaxed_anion_in_ωB97M-V": {"percent_on": {"Zr 4d": 70, "Cl 3p": 14, "Zr 5s": 8, "beyond the free atoms' filled and partly filled shells": 8}, "rms_radius_Å": 1.6, "without_that_electron_it_is_a": "singlet"}}, "breaking": {"a_threshold_is": "The least energy that an electron has to bring, for two parts at rest in their lowest forms. An ion can appear later than that, since no barrier or rate of breaking is calculated, and attachment happens only at the molecule's resonances, which aren't calculated either. A negative threshold means that the step gives out energy. To break a bond into neutrals or an ion pair, an electron usually has to excite the molecule first, which can take several eV more than the energy given. Only the breaks that are listed were calculated, and another, such as one within a ligand or the loss of H2 or HX, may need less.", "breaks": [{"parts": [{"species": "ZrCl3", "name": "zirconium trichloride", "spins": {"ZrCl3": "doublet", "ZrCl3⁺": "singlet", "ZrCl3⁻": "singlet"}, "in_ωB97M-V_eV": {"adiabatic ionisation energy": 7.89, "adiabatic electron affinity": 1.42}}, {"species": "Cl", "name": "chlorine atom", "spins": {"Cl": "doublet", "Cl⁺": "triplet", "Cl⁻": "singlet"}, "in_ωB97M-V_eV": {"adiabatic ionisation energy": 12.99, "adiabatic electron affinity": 3.59}}], "thresholds": [{"bond dissociation energy at 0 K": "ZrCl4 → ZrCl3 + Cl", "eV": {"ωB97M-V": 4.85, "PBE0-D3(BJ)": 4.86, "r²SCAN-D4": 4.94, "B2GP-PLYP-D3(BJ)": 4.94, "CCSD(T)": 4.88}, "agreement": "They agree on its sign, and span 0.09 eV (2% of ωB97M-V's).", "of_which_eV": {"zero-point": -0.05, "spin–orbit": -0.04}}, {"dissociative ionisation": "e⁻ + ZrCl4 → ZrCl3⁺ + Cl + 2 e⁻", "eV": {"ωB97M-V": 12.74, "PBE0-D3(BJ)": 12.68, "r²SCAN-D4": 12.72, "B2GP-PLYP-D3(BJ)": 12.76, "CCSD(T)": 12.77}, "agreement": "They agree on its sign, and span 0.09 eV (1% of ωB97M-V's).", "of_which_eV": {"zero-point": -0.03, "spin–orbit": -0.04}, "dissociation_energy_of_ZrCl4⁺_into_these_in_ωB97M-V_eV": 1.45}, {"dissociative ionisation": "e⁻ + ZrCl4 → ZrCl3 + Cl⁺ + 2 e⁻", "eV": {"ωB97M-V": 17.84, "PBE0-D3(BJ)": 17.84, "r²SCAN-D4": 17.97, "B2GP-PLYP-D3(BJ)": 17.82, "CCSD(T)": 17.78}, "agreement": "They agree on its sign, and span 0.19 eV (1% of ωB97M-V's).", "of_which_eV": {"zero-point": -0.05, "spin–orbit": -0.01}, "dissociation_energy_of_ZrCl4⁺_into_these_in_ωB97M-V_eV": 6.54}, {"dissociative attachment": "e⁻ + ZrCl4 → ZrCl3⁻ + Cl", "eV": {"ωB97M-V": 3.44, "PBE0-D3(BJ)": 3.57, "r²SCAN-D4": 3.66, "B2GP-PLYP-D3(BJ)": 3.63, "CCSD(T)": 3.43}, "agreement": "They agree on its sign, and span 0.23 eV (7% of ωB97M-V's).", "of_which_eV": {"zero-point": -0.07, "spin–orbit": -0.04}, "dissociation_energy_of_ZrCl4⁻_into_these_in_ωB97M-V_eV": 5.13}, {"dissociative attachment": "e⁻ + ZrCl4 → ZrCl3 + Cl⁻", "eV": {"ωB97M-V": 1.27, "PBE0-D3(BJ)": 1.34, "r²SCAN-D4": 1.37, "B2GP-PLYP-D3(BJ)": 1.43, "CCSD(T)": 1.36}, "agreement": "They agree on its sign, and span 0.16 eV (13% of ωB97M-V's).", "of_which_eV": {"zero-point": -0.05, "spin–orbit": 0.0}, "dissociation_energy_of_ZrCl4⁻_into_these_in_ωB97M-V_eV": 2.96}, {"ion pair": "e⁻ + ZrCl4 → ZrCl3⁺ + Cl⁻ + e⁻", "eV": {"ωB97M-V": 9.16, "PBE0-D3(BJ)": 9.16, "r²SCAN-D4": 9.15, "B2GP-PLYP-D3(BJ)": 9.25, "CCSD(T)": 9.24}, "agreement": "They agree on its sign, and span 0.10 eV (1% of ωB97M-V's).", "of_which_eV": {"zero-point": -0.03, "spin–orbit": 0.0}}]}], "notes": ["In ωB97M-V the lowest dissociative ionisation here is e⁻ + ZrCl4 → ZrCl3⁺ + Cl + 2 e⁻, at 12.74 eV. It's the lowest in the other methods too.", "In ωB97M-V the lowest dissociative attachment here is e⁻ + ZrCl4 → ZrCl3 + Cl⁻, at 1.27 eV. It's the lowest in the other methods too."]}, "structures": [{"species": "ZrCl4", "spin": "singlet", "in_ωB97X-D3(BJ)": {"parts": [{"part": "Zr", "count": 1, "Hirshfeld_charge_e": 0.63}, {"part": "Cl", "count": 4, "distances_Å": {"Zr–Cl": 2.312}, "Hirshfeld_charge_e": -0.16}], "angles_degrees": {"Cl–Zr–Cl": [109, 110]}, "zero_point_energy_eV": 0.139, "harmonic_wavenumbers_cm⁻¹": "97 99 108 108 110 393 442 442 442", "atoms_Å": "Zr 0.000 0.000 0.000; Cl 0.552 -2.242 0.124; Cl 0.096 0.697 -2.202; Cl 1.496 1.232 1.261; Cl -2.141 0.314 0.815"}}, {"species": "ZrCl4⁺", "spin": "doublet", "⟨S²⟩_in_ωB97M-V": 0.76, "starts_relaxed": {"by the learned potential": 20, "by DFT": 8}, "in_ωB97X-D3(BJ)": {"parts": [{"part": "Zr", "count": 1, "Hirshfeld_charge_e": 0.83, "Hirshfeld_spin": -0.01}, {"part": "Cl", "count": 2, "distances_Å": {"Zr–Cl": 2.26}, "Hirshfeld_charge_e": -0.04, "Hirshfeld_spin": 0.0}, {"part": "Cl", "count": 2, "distances_Å": {"Zr–Cl": 2.402}, "Hirshfeld_charge_e": 0.12, "Hirshfeld_spin": 0.5}], "angles_degrees": {"Cl–Zr–Cl": [68, 115, 116, 117]}, "zero_point_energy_eV": 0.133, "harmonic_wavenumbers_cm⁻¹": "57 75 82 99 195 287 386 475 495", "atoms_Å": "Zr 0.000 0.000 0.000; Cl 0.452 -2.192 0.316; Cl -0.487 0.677 -2.252; Cl 1.234 1.430 1.242; Cl -2.311 0.575 -0.307"}}, {"species": "ZrCl4⁻", "spin": "doublet", "⟨S²⟩_in_ωB97M-V": 0.75, "starts_relaxed": {"by the learned potential": 20, "by DFT": 9}, "in_ωB97X-D3(BJ)": {"parts": [{"part": "Zr", "count": 1, "Hirshfeld_charge_e": 0.35, "Hirshfeld_spin": 0.84}, {"part": "Cl", "count": 4, "distances_Å": {"Zr–Cl": 2.422}, "Hirshfeld_charge_e": -0.34, "Hirshfeld_spin": 0.04}], "angles_degrees": {"Cl–Zr–Cl": [100, 101, 130]}, "zero_point_energy_eV": 0.112, "harmonic_wavenumbers_cm⁻¹": "56 90 97 97 102 322 327 357 357", "atoms_Å": "Zr 0.000 0.000 0.000; Cl 0.552 -2.285 0.582; Cl -0.076 1.063 -2.175; Cl 1.875 1.168 0.991; Cl -2.347 0.048 0.598"}}], "notes_on_the_results": {"doubts": ["The methods disagree on the spin of ZrCl3⁻: the triplet is lower in PBE0-D3(BJ), by up to 0.02 eV. The relaxed ZrCl3⁻ is taken as the singlet in every method.", "In the reference determinant of B2GP-PLYP-D3(BJ), ZrCl3⁻ is a mixture of spins (⟨S²⟩ is 0.62, against 0.00 for a pure singlet), which makes B2GP-PLYP-D3(BJ) less sure."]}, "run_times": ["ωB97X-D3(BJ) relaxations of a neutral species, with its vibrations, and its single points in four functionals and with spin–orbit coupling, and its ions at that structure, its Hartree–Fock orbitals and its dipole in small fields, in PySCF (5 atoms): 397 s on 8 vCPUs (AMD EPYC).", "CCSD(T) in a quadruple-zeta basis, in PySCF, 12 runs (4 to 5 atoms): 79 to 2,502 s each on 16 vCPUs (AMD EPYC, Intel Xeon).", "search over the ions' shapes, conformers and spins, with the learned potential OrbMol-v2, 2 runs (4 to 5 atoms): 18 to 20 s each on 4 vCPUs (AMD EPYC).", "ωB97X-D3(BJ) relaxations of a cation, with its vibrations, and its single points in four functionals and with spin–orbit coupling, in PySCF (5 atoms): 734 s on 8 vCPUs (AMD EPYC).", "ωB97X-D3(BJ) relaxations of an anion, with its vibrations, and its single points in four functionals and with spin–orbit coupling, in PySCF (5 atoms): 540 s on 8 vCPUs (AMD EPYC).", "ωB97X-D3(BJ) relaxations of a neutral species, with its vibrations, and its single points in four functionals and with spin–orbit coupling, and its ions at that structure, its Hartree–Fock orbitals and its dipole in small fields, in PySCF, 2 runs (1 to 4 atoms): 20 to 479 s each on 4 vCPUs (AMD EPYC).", "ωB97X-D3(BJ) relaxations of a cation, with its vibrations, and its single points in four functionals and with spin–orbit coupling, in PySCF, 2 runs (1 to 4 atoms): 14 to 255 s each on 4 vCPUs (AMD EPYC).", "ωB97X-D3(BJ) relaxations of an anion, with its vibrations, and its single points in four functionals and with spin–orbit coupling, in PySCF, 2 runs (1 to 4 atoms): 13 to 1,141 s each on 4 vCPUs (AMD EPYC).", "CCSD(T) in a quadruple-zeta basis, in PySCF, 3 runs (1 atoms): 6 to 10 s each on 4 vCPUs (AMD EPYC)."]}